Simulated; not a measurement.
{"fragment": "AlBr2", "formula": "AlBr2", "face": "Mo(110)", "about": "Part of a network of reactions for the thermal atomic layer deposition of Mo on itself. The slab was cut from the crystal at rev-vdW-DF2's lattice (a = 3.149 Å), and is 6.7 Å thick, with its lowest 50% of atoms held. In rev-vdW-DF2's tests of this slab with Cl, CO and an adatom, a finer k-mesh than the energies' moved an energy of adsorption by up to 0.03 eV (1.5%), a wider cell (where the site was the same) by 0.02 eV (0.8%), and more held layers by 0.02 eV (0.9%), where the percentages are of those energies' mean size. ", "method": "Plane-wave PAW DFT. rev-vdW-DF2 made the structures and vibrations, from starts that learned potentials proposed, and r²SCAN+rVV10, optB88-vdW and RPBE are single points on those structures. optB88-vdW is close kin to rev-vdW-DF2, so their agreement shows little, and RPBE has no dispersion, so it binds large fragments too weakly. A star marks what is adsorbed. Each fragment is alone in its cell on a clean face, where a film that grows is crowded and rough. Energies are electronic, with no zero-point energy unless they say so. The slab is Mo64, with its lowest 32 atoms held, in a cell of 1.12 nm² by 25 Å, with a dipole correction. Its k-mesh is 2×2 shifted for structures and 3×3 for energies, which are extrapolated from a Gaussian smearing of 0.2 eV. Each energy had a search for lower electronic states. rev-vdW-DF2's also tested for a magnet, and the other methods have spin only where it found one. Free molecules and solids were relaxed in rev-vdW-DF2 too, in cells and meshes of their own, and each method has one cutoff for them and the slab. Atoms count as bonded within 1.22 times the sum of their covalent radii plus 0.1 Å, and hollows of different stacking aren't told apart. Wavenumbers are with the slab held still, so by the reduced mass the stretch of a bond to one of its atoms is too low, by up to about half where that atom is much the lighter.", "search": "The learned potential PET-MAD relaxed 112 starts, which were made by docking it at random sites. It then tried 64 changes to the lowest. Another learned potential relaxed 144 more starts. DFT relaxed 4 of the proposed structures.", "known_errors": ["Against 9 binding energies of H, O and small molecules on Ru, Rh and Ir, derived from measurements, the mean absolute error was 0.33 eV (29% of the mean size) in rev-vdW-DF2, 0.49 (43%) in r²SCAN+rVV10, 0.33 (29%) in optB88-vdW and 0.29 (25%) in RPBE. In rev-vdW-DF2, all of them were too strong. RPBE's error is mostly that of NH₃ and two alkanes, which it binds too weakly or not at all. In rev-vdW-DF2, 7 differences between them of over 0.2 eV (0.61 on average) were 25% off, and 100% had the right sign. So rev-vdW-DF2 missed our pass mark (0.2 eV and 25%, with differences under 50% off and 85% right in sign). Trends between faces are barely tested. No measured case had a halogen, a precursor or a large ligand, or was on Mo or a compound.", "In all 26 whole reactions that were checked against tabulated enthalpies (of metal halides, carbonyls and RuO₄), all four methods put the way from the gaseous precursor to the film too far uphill, by a mean 1.6 to 1.9 eV a molecule (47% to 57% of the mean size). Their spread doesn't show this error, and how it's shared among the steps is unknown.", "A random 75 early fragments were searched again, about three times as hard and from another seed. In rev-vdW-DF2 that found a state over 0.1 eV lower (3% of a mean formation energy) in 6 of them, by at most 0.8 eV. The larger ones among them had had about 50 to 65 starts on PET-MAD, where later ones have 112."], "first_starts_that_became_something_else_on_PET-MAD": {"Al* + 2 Br*": 74, "AlBr* + Br*": 37}, "formation_energy_eV": {"reaction": "Al(solid) + 2 HBr(g) → AlBr2* + H2(g)", "rev-vdW-DF2": -3.92, "r²SCAN+rVV10": -4.15, "optB88-vdW": -4.12, "RPBE": -3.09, "range": "1.06 eV, 28% of their mean size (0.23 eV without RPBE)", "signs": "agree"}, "in_rev-vdW-DF2": {"bonded": "Al to 4 Mo; Br to 1 Mo (×2)", "bonds_to_the_slab_Å": {"Al1–Mo(s)": [2.64, 2.65, 2.91, 2.91], "Br2–Mo(s)": [2.92], "Br3–Mo(s)": [2.92]}, "own_bonds_Å": {"Al1–Br2": 2.39, "Al1–Br3": 2.39}, "bader_charge_e": 0.04, "bader_charges_e": {"Al1": 1.45, "Br2": -0.7, "Br3": -0.7}, "work_function_eV": {"clean": 4.84, "with_it": 4.89}, "d_band_centre_of_the_bonded_atoms_when_clean_eV": -0.21, "largest_move_of_a_slab_atom_Å": 0.13, "wavenumbers_cm-1": "28 29 33 59 61 121 138 321 354", "structure_Å": "Al1 0.00 0.00 1.99; Br2 -1.76 1.22 3.05; Br3 1.74 -1.25 3.05; Mo(s) -0.96 -1.35 -0.07; Mo(s) -1.84 1.29 0.13; Mo(s) 1.82 -1.30 0.13; Mo(s) 0.95 1.34 -0.07"}, "doubts": ["Some of these results are doubtful; see the notes after them."], "notes_on_the_results": {"doubts": ["In DFT 3 of its 4 starts didn't stay whole, and the lowest of those became Al* + 2 Br*, so this minimum may be a high and short-lived one, whose energy is no guide to how strongly the face binds it."]}, "run_times": ["a search for a fragment's poses with the learned potential PET-MAD (67 atoms): 628 s on 16 vCPUs (Intel Xeon).", "relaxations with a learned potential, and not DFT (67 atoms): 18 s on one shared H100.", "rev-vdW-DF2 relaxation of a slab, 5 runs (64 to 67 atoms): 29 to 154 s each on 16 vCPUs (AMD EPYC, Intel Xeon).", "rev-vdW-DF2 single point on a slab, with a search for lower electronic states, 3 runs (64 to 67 atoms): 20 to 321 s each on 16 vCPUs (AMD EPYC).", "r²SCAN+rVV10 single point on a slab, with a search for lower electronic states, 2 runs (64 to 67 atoms): 141 to 166 s each on 16 vCPUs (AMD EPYC).", "optB88-vdW single point on a slab, with a search for lower electronic states, 2 runs (64 to 67 atoms): 41 to 66 s each on 16 vCPUs (AMD EPYC).", "RPBE single point on a slab, with a search for lower electronic states, 2 runs (64 to 67 atoms): 45 to 147 s each on 16 vCPUs (AMD EPYC, Intel Xeon).", "rev-vdW-DF2 force constants of an adsorbate by finite differences in the DFT code (67 atoms): 245 s on 16 vCPUs (AMD EPYC)."]}